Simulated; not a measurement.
{"material": "amorphous Sn₈₀Hf₁₅In₅ oxide", "family": "amorphous oxide semiconductors", "design": {"base": "Sn", "second": "Hf", "second_percent": 15, "third": "In", "third_percent": 5, "fourth": null, "fourth_percent": 0}, "nominal_atomic_percent": {"Hf": 5.04, "In": 1.68, "O": 66.39, "Sn": 26.89}, "method": "One cell of this glass, which learned potentials quenched from the melt and DFT then relaxed. One cell's values scatter about the glass's. Springs kept the hot anions from pairing. So fast a quench leaves more disorder than a real glass has, and the composition may really crystallise or unmix. VASP then calculated the cells in r²SCAN+rVV10 at one k-point, without spin. A cell counts as relaxed if no force is over 0.15 eV/Å. A learned potential proposes how the ions follow a strain or a field, and directions in which it slides are pinned. That can leave one cell's modulus a fifth too high. The moduli are Voigt's averages, an upper bound. Neighbours are counted within 1.32 times the cation's usual distance to its three nearest anions, and their means are over the cations. The mean bond length averages each kind of bond's median. The formation energy is from the elements' crystals and molecules, whose runs had their own cutoff and k-meshes, with no correction. The electrons' responses are plain r²SCAN's. ε∞ is from our DFT code, by perturbation theory on a 3×3×3 mesh, with the cells as VASP had relaxed them. The ions' part of κ is VASP's, with Born charges from a finite field at one k-point. The spectrum is VASP's, of independent electrons on a 3×3×3 mesh, with the empty bands raised by HSE06's shift. Tauc's line is fitted where α is 30,000 to 200,000 per cm, and no gap is given where it ends well below the cells' lowest transitions. The index is at 633 nm, from our DFT code's ε∞, with that spectrum's dispersion.", "check_against_measurements": {"summary": "Against measurements on dense films and bulk glasses of oxides and oxynitrides, this method's mean error, and its root-mean-square error in a change, were: density 1% low and 5% (45 cases); Young's modulus 18% low and 21% (29 cases); index 1% high and 3% (34 cases); dielectric constant κ 3% low and 37% (76 cases); Tauc gap 13% low and 23% (31 cases, and 1 with no value). Over amorphous materials of all sorts, they were 1% high and 2% for 50 bond lengths, and 1% high and 13% for 53 coordination numbers. No formation energy or thermal conductivity was compared. Those cases had ε∞ from VASP's finite field at one k-point, so the index and κ with our DFT code's ε∞ haven't been compared with measurements.", "properties": {"density": {"bar": "met", "least_change_taken_as_resolved": "12%"}, "Young's modulus": {"bar": "missed, with an error in a change of 21% (23% among films), against a bar of 11% and 64% for predicting no change", "least_change_taken_as_resolved": "26%"}, "refractive index": {"bar": "missed, with an error in a change of 4.1% among films, against a bar of 3.5% and 19% for predicting no change", "least_change_taken_as_resolved": "7%"}, "dielectric constant κ": {"bar": "missed, with an error in a change of 37% (45% among films), against a bar of 15% and 90% for predicting no change", "least_change_taken_as_resolved": "57%"}, "mean bond length": {"bar": "missed, with an error in a change of 2.7% among films, against a bar of 2% and 22% for predicting no change", "least_change_taken_as_resolved": "4%"}, "mean coordination number": {"bar": "missed, with an error in a change of 13% (15% among films), against a bar of 10% and 69% for predicting no change", "least_change_taken_as_resolved": "17%"}}}, "atoms_in_the_cell": {"Hf": 5, "In": 2, "O": 67, "Sn": 27}, "density_g_per_cm3": 7.003, "youngs_modulus_gpa": 141.609, "mean_coordination": 5.853, "mean_bond_length_angstrom": 2.076, "formation_energy_ev_per_atom": -2.026, "static_dielectric_constant": 14.251, "refractive_index": 2.117, "tauc_gap_ev": 2.728, "bulk_modulus_gpa": 114.536, "shear_modulus_gpa": 54.72, "electronic_dielectric_constant": 4.292, "hse06_gap_between_levels_at_gamma_ev": 2.521, "failures": [], "structure_from_the_learned_potential": {"cubic_cell_side_angstrom": 10.896, "positions_angstrom": {"Hf": [[3.369, 5.447, 7.316], [7.607, 6.673, 3.86], [0.994, 7.747, 8.939], [10.819, 0.222, 5.984], [1.083, 3.112, 7.322]], "In": [[3.505, 2.997, 10.166], [4.08, 5.751, 3.877]], "O": [[5.042, 9.258, 1.622], [1.945, 2.024, 3.035], [7.371, 3.912, 6.551], [10.664, 0.935, 1.388], [8.05, 4.739, 3.633], [2.496, 9.046, 8.198], [9.604, 3.777, 0.003], [9.912, 9.716, 6.918], [4.504, 7.233, 7.679], [2.345, 4.484, 4.099], [0.543, 9.599, 9.79], [3.888, 0.816, 4.493], [1.921, 1.454, 10.289], [3.242, 6.728, 5.575], [1.723, 3.817, 0.232], [3.78, 10.422, 10.022], [9.796, 2.477, 3.683], [8.059, 2.295, 1.871], [0.671, 7.551, 6.933], [8.464, 10.14, 1.693], [10.613, 2.934, 8.77], [10.888, 10.878, 3.926], [1.814, 6.634, 1.916], [5.441, 4.916, 7.901], [5.753, 7.813, 10.361], [6.944, 7.264, 1.837], [9.143, 7.686, 3.422], [8.183, 0.376, 4.525], [1.321, 5.035, 6.76], [8.5, 9.031, 10.331], [7.875, 10.8, 8.195], [6.64, 2.521, 4.343], [5.852, 6.703, 4.965], [0.194, 8.734, 1.504], [2.735, 10.452, 1.721], [4.152, 3.724, 6.003], [2.66, 8.81, 3.643], [4.694, 2.186, 0.777], [9.848, 7.506, 8.833], [4.203, 5.034, 10.709], [9.207, 6.165, 1.073], [1.683, 10.044, 5.574], [9.824, 0.838, 9.98], [10.234, 4.152, 5.448], [5.977, 1.134, 6.584], [4.565, 1.881, 8.664], [1.12, 0.9, 7.583], [4.367, 6.61, 2.02], [5.903, 9.432, 4.867], [7.192, 7.764, 7.575], [2.495, 6.286, 8.9], [6.254, 10.776, 10.686], [7.094, 2.331, 8.775], [2.87, 7.861, 10.727], [8.473, 6.414, 5.809], [10.694, 4.759, 2.546], [5.277, 9.652, 7.916], [1.365, 2.292, 5.471], [4.645, 3.802, 3.17], [9.514, 1.824, 6.511], [6.759, 4.432, 1.274], [7.448, 5.74, 9.723], [2.719, 3.64, 8.288], [9.408, 5.203, 7.966], [0.471, 6.316, 10.357], [5.805, 0.744, 2.6], [0.449, 6.816, 4.447]], "Sn": [[7.411, 5.681, 7.62], [2.069, 0.006, 3.604], [3.386, 2.748, 4.393], [9.472, 5.724, 9.985], [0.191, 2.375, 10.77], [4.552, 0.209, 0.994], [0.623, 3.51, 3.885], [1.766, 8.059, 5.297], [8.825, 4.229, 1.806], [9.19, 0.728, 2.857], [5.856, 6.048, 0.51], [6.94, 9.042, 0.789], [2.3, 5.747, 0.12], [5.999, 0.457, 8.723], [4.203, 8.5, 9.242], [10.428, 5.998, 6.207], [8.46, 3.113, 5.08], [6.094, 2.742, 2.264], [8.939, 1.719, 8.439], [10.7, 6.962, 2.383], [8.655, 8.979, 8.276], [5.591, 8.246, 6.354], [1.996, 10.813, 9.061], [6.137, 0.495, 4.645], [10.089, 10.035, 0.375], [5.635, 3.007, 7.234], [3.181, 8.313, 1.788]]}}, "structure_relaxed_by_dft": {"cubic_cell_side_angstrom": 10.859, "positions_angstrom": {"Hf": [[3.343, 5.422, 7.29], [7.592, 6.692, 3.848], [0.993, 7.723, 8.934], [10.703, 0.195, 5.921], [1.012, 3.11, 7.255]], "In": [[3.481, 2.982, 10.112], [4.085, 5.735, 3.858]], "O": [[5.019, 9.217, 1.62], [1.963, 2.032, 2.998], [7.335, 3.9, 6.538], [10.659, 0.945, 1.393], [8.046, 4.749, 3.635], [2.49, 9.005, 8.139], [9.565, 3.769, 0.007], [9.835, 9.625, 6.842], [4.488, 7.184, 7.679], [2.353, 4.492, 4.097], [0.531, 9.589, 9.726], [3.888, 0.804, 4.492], [1.909, 1.443, 10.227], [3.259, 6.745, 5.566], [1.711, 3.798, 0.261], [3.759, 10.39, 9.977], [9.774, 2.463, 3.688], [8.046, 2.276, 1.851], [0.678, 7.534, 6.933], [8.433, 10.107, 1.683], [10.565, 2.941, 8.762], [10.858, 10.812, 3.875], [1.805, 6.614, 1.924], [5.413, 4.891, 7.903], [5.74, 7.79, 10.32], [6.918, 7.231, 1.845], [9.129, 7.725, 3.432], [8.199, 0.307, 4.525], [1.329, 5.038, 6.716], [8.471, 8.979, 10.296], [7.861, 10.772, 8.175], [6.668, 2.491, 4.308], [5.838, 6.652, 4.955], [0.215, 8.713, 1.479], [2.717, 10.421, 1.711], [4.154, 3.73, 5.981], [2.669, 8.786, 3.648], [4.685, 2.177, 0.756], [9.815, 7.466, 8.807], [4.19, 5.003, 10.659], [9.171, 6.162, 1.084], [1.662, 10.044, 5.565], [9.765, 0.846, 9.972], [10.234, 4.13, 5.47], [5.978, 1.131, 6.558], [4.527, 1.855, 8.614], [1.017, 0.894, 7.545], [4.342, 6.573, 1.98], [5.911, 9.373, 4.845], [7.153, 7.732, 7.533], [2.475, 6.243, 8.884], [6.234, 10.732, 10.642], [7.058, 2.34, 8.778], [2.834, 7.847, 10.682], [8.446, 6.388, 5.787], [10.66, 4.744, 2.538], [5.256, 9.616, 7.874], [1.374, 2.273, 5.43], [4.649, 3.773, 3.166], [9.473, 1.837, 6.5], [6.742, 4.411, 1.276], [7.41, 5.72, 9.709], [2.666, 3.598, 8.238], [9.366, 5.169, 7.948], [0.467, 6.287, 10.343], [5.792, 0.724, 2.59], [0.457, 6.813, 4.438]], "Sn": [[7.374, 5.66, 7.604], [2.07, 0.022, 3.596], [3.383, 2.74, 4.391], [9.437, 5.7, 9.961], [0.199, 2.372, 10.749], [4.531, 0.203, 0.982], [0.643, 3.504, 3.856], [1.767, 8.056, 5.304], [8.794, 4.22, 1.806], [9.165, 0.726, 2.84], [5.845, 6.015, 0.484], [6.916, 9.006, 0.786], [2.299, 5.721, 0.136], [5.977, 0.452, 8.686], [4.187, 8.471, 9.213], [10.395, 6.002, 6.192], [8.443, 3.147, 5.069], [6.081, 2.719, 2.239], [8.899, 1.731, 8.432], [10.662, 6.96, 2.386], [8.611, 8.936, 8.243], [5.532, 8.195, 6.325], [1.991, 10.788, 8.973], [6.148, 0.475, 4.632], [10.057, 10.012, 0.363], [5.61, 2.995, 7.221], [3.156, 8.286, 1.783]]}}, "run_times": ["r²SCAN response to a field in our DFT code, 4 runs (101 atoms): 32 to 38 s each on one H100."]}